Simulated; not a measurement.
{"formula": "Mg4Pd2Sn5", "space_group": "P2/m", "property": "electric field gradients and quadrupole couplings", "method": {"name": "r²SCAN", "program": "our DFT code", "known_error": "In our tests on 74 crystals, 83 quadrupole couplings of various elements lay typically 10% from the measured ones, and within 25% four times in five, though small ones can be far off."}, "notes": ["The gradients are for atoms at rest. Vzz is the tensor's principal value of largest size. A coupling is the size of eQVzz/h, for the isotope's tabulated quadrupole moment Q (Stone, IAEA, INDC(NDS)-0833, 2021). A site's number counts its element's sites in the structure's order.", "Spin–orbit coupling is left out, which can move the gradients at and beside Sn. In our tests it moved some heavy elements' by next to nothing, and Bi's in Bi₂Se₃ by over half.", "The gradient at Pd is what is left of large parts that cancel. In our repeats of gradients over 0.3 × 10²¹ V/m² that passed our other checks, our DFT code's and VASP's sizes differed by over a quarter at 3 of 36 sites of Pd and 12 of 55 of Pt.", "The remaining notes are on the crystal's structure and ground state.", "r²SCAN puts grey tin, the reference for Sn, about 0.1 eV per atom too far below white tin, the metal (against the real difference in Mehl et al., arXiv:2010.07168). So a metal's formation energy can be about 0.1 eV too high for each Sn atom, as our fit to measured intermetallics also finds, with a wide scatter. That changes its energy above the hull only where elemental Sn is a competing phase."], "caution": "Some of these results are doubtful; see the notes after them.", "values": {"sites": {"Mg1": {"Vzz_1e21_V_per_m2": 0.99, "asymmetry": 0.27, "Vzz_axis": "at 83° to its shortest bond (to Pd)", "isotope": "25Mg", "quadrupole_coupling_size_MHz": 4.75, "highest_NQR_line_MHz": 1.41}, "Mg2": {"Vzz_1e21_V_per_m2": 0.59, "asymmetry": 0.91, "Vzz_axis": "at 59° to its shortest bond (to Pd)", "isotope": "25Mg", "quadrupole_coupling_size_MHz": 2.83, "highest_NQR_line_MHz": 0.76}, "Pd": {"Vzz_1e21_V_per_m2": 3.17, "asymmetry": 0.8, "isotope": "105Pd", "quadrupole_coupling_size_MHz": 50.5, "highest_NQR_line_MHz": 13.8}, "Sn1": {"Vzz_1e21_V_per_m2": 12.5, "asymmetry": 0.98}, "Sn2": {"Vzz_1e21_V_per_m2": -11.8, "asymmetry": 0.31}, "Sn3": {"Vzz_1e21_V_per_m2": -11.3, "asymmetry": 0.18}}}, "structure": {"cell": {"a": 7.586, "b": 3.264, "c": 9.563, "beta": 92.06}, "sites": [["Mg", "2m", 0.2935, 0, 0.1486], ["Mg", "2m", 0.3045, 0, 0.5698], ["Pd", "2n", 0.4118, 0.5, 0.3586], ["Sn", "1b", 0, 0.5, 0], ["Sn", "2n", 0.0422, 0.5, 0.3399], ["Sn", "2n", 0.362, 0.5, 0.863]], "relaxed_in": "r²SCAN", "starting_structure": "a calculated one from the Alexandria database"}, "ground_state": {"method": "r²SCAN", "program": "our DFT code", "energy_above_hull_meV_per_atom": 81, "magnetic_order": "none"}, "notes_on_the_results": {"notes": ["At Pd, Sn1, Sn2 and Sn3, a coarser mesh of k-points may change the gradient by up to a quarter, or by 0.04 × 10²¹ V/m² where it is small.", "Where the asymmetry is near 1, Vzz's sign and axis say little."]}, "run_times": {"this_property": ["Our DFT code, r²SCAN single point with electric field gradients, 2 runs (11 atoms): 16 s (360 k-points) and 19 s (780 k-points) on 16 vCPUs (AMD EPYC)."]}}